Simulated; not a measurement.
{"formula": "MnAl3", "space_group": "Pnma", "property": "magnetic moments under pressure", "method": {"name": "r²SCAN, from cells of slightly less and more volume with the shape and atoms relaxed, at 0 K", "program": "dft", "known_error": "In our tests of r²SCAN on three strongly magnetic metals, the net moment's fall with pressure was within 12% of the measured one in two of them, but three times too small in YFe₂, and in 29 crystals whose d ln m/d ln V was 1 or more, another meta-GGA found no magnetic order in half, and typically differed by a factor of two in the rest."}, "notes": ["The remaining notes are on the crystal's structure and ground state.", "r²SCAN can give a metal moments that are too large, or that the real one lacks, and can choose the wrong order."], "caution": "Some of these results are doubtful; see the notes after them.", "values": {"log_moment_slope_with_log_volume": 1.12, "hydrostatic_bulk_modulus_GPa": 86.5}, "structure": {"cell": {"a": 5.053, "b": 8.784, "c": 5.362}, "sites": [["Mn", "4c", 0.1151, 0.25, 0.1243], ["Al", "4c", 0.5769, 0.25, 0.8858], ["Al", "8d", 0.2205, 0.5082, 0.8642]], "relaxed_in": "r²SCAN", "starting_structure": "a calculated one from the Alexandria database"}, "ground_state": {"method": "r²SCAN", "program": "dft", "energy_above_hull_meV_per_atom": 93, "magnetic_order": "ferromagnetic"}, "notes_on_the_results": {"notes": ["With 2% less and more volume (steps of 0.02 in ln V), and the shape and atoms relaxed, in the same magnetic order, the pressure changes by +1.80 and −1.65 GPa, which is a bulk modulus of 86.5 GPa. Each 1% of volume changes a by 0.57%, b by 0.26% and c by 0.18%.", "The integral of the spin density's size, which is 0.90 μB per atom, changes by −2.29% when squeezed and by +2.18% when stretched, so d ln m/d ln V is 1.12. The net moment changes by −0.045 and +0.040 μB per formula unit.", "Its elastic constants didn't settle whether the structure is mechanically stable, and these results are for it with its symmetry kept.", "The remaining notes are on the crystal's structure and ground state.", "The crystal's relaxation moved far from the starting structure.", "Another structure of this formula, one built by analogy with a form of CrAl₃, in space group I4/mmm, lies 88 meV per atom below the crystal."]}, "run_times": {"this_property": ["r²SCAN relaxation in a fixed cell, 6 runs (16 atoms, 392 k-points, spin-polarised): from 23 s (2 steps) to 1.7 min (4 steps) on 16 vCPUs (Intel Xeon), summing to 7.1 min."]}}